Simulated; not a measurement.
{"formula": "BaAgScTe3", "space_group": "P2_1/m", "property": "lattice thermal conductivity", "of": {"temperature_K": 600}, "method": {"name": "the phonons' Boltzmann equation with three-phonon, four-phonon and isotope scattering, and wave-like tunnelling between branches, on forces from r²SCAN+rVV10", "program": "The DFT code, phono3py 4.13 and FourPhonon 1.3, with our own scripts for the force constants", "known_error": "In our tests near 300 K, some in PBEsol, crystals that were too anharmonic for this method or had imaginary modes came out at 0.3 to 4 times the measured value."}, "notes": ["The crystal is taken as perfectly ordered, and any mixing of its elements on one kind of site, as in a solid solution, would usually lower the conductivity, and greatly if their masses differ widely.", "An element's sites are numbered in the order in which the structure lists them.", "Wavevectors q are in the reciprocal axes of the conventional cell.", "The values leave out spin–orbit coupling.", "The remaining notes are on the crystal's structure and ground state.", "r²SCAN+rVV10 puts Cu's and Ag's filled d levels too high, so such a compound's gap is typically 0.6 to 1.1 eV too narrow, and can close.", "With spin–orbit coupling a gap in r²SCAN+rVV10 is usually too narrow, so it needn't be nearer the real one than the gap without."], "caution": "Some of these results are doubtful; see the notes after them.", "structure": {"cell": {"a": 8.789, "b": 4.396, "c": 10.037, "beta": 106.37}, "sites": [["Ag", "2e", 0.0779, 0.25, 0.0875], ["Ba", "2e", 0.2126, 0.25, 0.7603], ["Sc", "2e", 0.6805, 0.25, 0.6571], ["Te", "2e", 0.104, 0.25, 0.3727], ["Te", "2e", 0.549, 0.25, 0.3536], ["Te", "2e", 0.735, 0.25, 0.9583]], "relaxed_in": "r²SCAN+rVV10", "starting_structure": "a calculated one from the Alexandria database"}, "values": {"conductivity_W_per_m_K": null}, "ground_state": {"method": "r²SCAN+rVV10", "program": "dft", "energy_above_hull_meV_per_atom": 0, "magnetic_order": "none"}, "notes_on_the_results": {"notes": ["The conductivity isn't settled, since in displacements as large as thermal motion's at 600 K the cubic forces are 30.9% of the harmonic ones, and we trust force constants of the lattice at rest only up to 30%. The fitted force constants give no imaginary phonon.", "Its phonons' widths are on average 8.6% of their frequencies, where we trust this perturbation theory only up to 8%. The solution itself came to 0.72 W/(m K), as a mean over directions. That and the figures below may be far off, and count as no values. In our tests, crystals that were too anharmonic mostly came out at 0.4 to 0.9 times their measured conductivities, but CuI at 4 times. The force constants were fitted to the forces in 118 randomly displaced supercells, with Born charges found by perturbation theory with r²SCAN.", "By direction, the solution came to 0.56 W/(m K) along a, 1.05 along b and 0.55 along c, and its principal values are 0.55, 0.58 and 1.05. The lowest lies 26° from c.", "The heat capacity is 1.33 MJ/(m³ K). In displacements as large as classical thermal motion's, the cubic forces are 31% of the harmonic ones. The strongest bonds set that figure, which says little of a loosely held atom. Over all the modes, most of which carry little heat, the phonons' widths are on average 8.6% of their frequencies. Four-phonon collisions make 16% of the scattering of those that carry the heat.", "Half of the heat is carried by phonons below 26 cm⁻¹, and nine tenths below 96, in a spectrum that reaches 238. Half is carried by free paths of over 11 nm, in modes that hold 0.91% of the heat capacity. Half is carried by phonons that are faster than 1.6 km/s, and half by those that live longer than 6.8 ps. These medians follow whichever modes still carry the heat, so more scattering can raise them.", "By frequency, in steps of 20 cm⁻¹ from zero, the shares of the heat are 35, 32, 10, 4, 10, 3, 1, 0 and 2%, with 3% above 180. By branch, counted from the lowest at each wavevector, the first 6 carry 25, 22, 20, 5, 2 and 2%, and the other 30 together 24%.", "These are the 8 modes with the largest shares of the heat on this mesh of 735 wavevectors, each with its number of equivalent wavevectors, its frequency, speed and lifetime, and their joint share: branch 3 at q = (0, 1/15, 0), ×2, 18 cm⁻¹, 3.5 km/s, 30 ps, 3.6%; branch 3 at q = (0, 1/15, 1/7), ×4, 25 cm⁻¹, 3.3 km/s, 14 ps, 2.6%; branch 1 at q = (0, 0, 1/7), ×2, 8 cm⁻¹, 1.8 km/s, 83 ps, 2.6%; branch 2 at q = (0, 0, 1/7), ×2, 10 cm⁻¹, 2.0 km/s, 65 ps, 2.3%; branch 1 at q = (0, 1/15, 0), ×2, 10 cm⁻¹, 2.0 km/s, 57 ps, 2.2%; branch 3 at q = (1/7, 0, 0), ×2, 14 cm⁻¹, 2.4 km/s, 34 ps, 2.0%; branch 2 at q = (1/7, 1/15, 0), ×4, 14 cm⁻¹, 1.9 km/s, 31 ps, 2.0%; branch 1 at q = (1/7, 0, 0), ×2, 10 cm⁻¹, 1.8 km/s, 57 ps, 1.9%. The modes nearest Γ also stand for the longer waves that the mesh misses, so their shares, and those of the lowest frequencies, depend on the mesh. The four-phonon rates are sampled at random, so the lifetime and share of a mode that is scattered mostly that way can be far off.", "It would be 16% higher without four-phonon scattering, the same with one isotope of each element, and the same by relaxation times, which treat every collision as resisting the flow. Tunnelling between modes gives 24% of it, or 0.17 W/(m K), which is left out of the shares of the heat above. Our own correction for the longest sound waves, which phono3py's mesh samples poorly, gives 10% of the conductivity. In grains of 100 nm, whose walls scatter every phonon, it is 0.61 W/(m K), or 85% as much. That includes 0.17 W/(m K) of tunnelling, which was calculated again with the walls' scattering added to the modes' widths. Of the heat in those grains, tunnelling aside, half is carried below 33 cm⁻¹ and nine tenths below 102, and the lowest three branches carry 60%. With tunnelling, the conductivity within such a grain is 0.48 W/(m K) along a, 0.91 along b and 0.44 along c. Tunnelling isn't calculated again for the mean values without four-phonon scattering and with one isotope of each element, but is held at 0.17 W/(m K).", "By the fitted force constants, the lowest optical mode at Γ is 33 cm⁻¹, moving the atoms mostly along a, with 49% of its kinetic energy on Te (30% on Te3), 30% on Ag and 19% on Ba; and the lowest mode of the waves that double the cell, at q = (1/2, 0, 1/2), is 14 cm⁻¹, with 60% of its kinetic energy on Te (33% on Te3 and 19% on Te2) and 24% on Ag. Under 40 cm⁻¹ the fit can be off by tens of cm⁻¹, and can hide a weak instability. A mode can be low because its atoms are heavy, so these shares needn't show which atom is held most loosely.", "At 600 K its phonons are strongly damped. Heat then also shifts their frequencies, which is left out, and can change the value by a third or more.", "A separate calculation of its harmonic spectrum, by frozen waves, found no imaginary mode at its own wavevectors."]}, "run_times": {"this_property": ["Drawing of randomly displaced supercells: 1 s on 4 vCPUs (Intel Xeon).", "r²SCAN+rVV10 single point, 122 runs: from 8 s (48 atoms, 4 k-points) to 81 s (60 atoms, 9 k-points) on 16 vCPUs, summing to 50 min.", "r²SCAN DFPT permittivity and Born charges with their ground state (12 atoms, 120 k-points, further k-points of its own for the field's response): 2.8 min on 16 vCPUs (AMD EPYC).", "phono3py and FourPhonon, phonon Boltzmann transport with three-phonon scattering and randomly sampled four-phonon processes, after a fit of force constants to given forces (12 atoms, 735 three-phonon q-points): 5.4 min on 16 vCPUs (AMD EPYC).", "Together these used 16 vCPU-hours."]}}